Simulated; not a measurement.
{"formula": "Rb2AgSb", "space_group": "Cmcm", "property": "electric field gradients and quadrupole couplings", "method": {"name": "r²SCAN+rVV10", "program": "dft", "known_error": "In our tests on 74 crystals, 83 quadrupole couplings of various elements lay typically 10% from the measured ones, and within 25% four times in five, though small ones can be far off."}, "notes": ["The gradients are for atoms at rest. Vzz is the tensor's principal value of largest size. A coupling is the size of eQVzz/h, for the isotope's tabulated quadrupole moment Q (Stone, IAEA, INDC(NDS)-0833, 2021).", "Spin–orbit coupling is left out, which can move the gradients at and beside Sb. In our tests it moved some heavy elements' by next to nothing, and Bi's in Bi₂Se₃ by over half.", "The remaining notes are on the crystal's structure and ground state.", "The gap in r²SCAN+rVV10 is typically 20 to 30% too narrow, by our tests."], "structure": {"cell": {"a": 10.888, "b": 8.404, "c": 6.443}, "sites": [["Rb", "8g", 0.17, 0.3505, 0.25], ["Ag", "4a", 0, 0, 0], ["Sb", "4c", 0, 0.7433, 0.25]], "relaxed_in": "r²SCAN+rVV10", "starting_structure": "a calculated one, made by putting other elements into a structure from the Materials Project or the Crystallography Open Database and relaxing it with the learned potential PET-OMat"}, "values": {"sites": {"Rb": {"Vzz_1e21_V_per_m2": -2.33, "asymmetry": 0.33, "isotope": "87Rb", "quadrupole_coupling_size_MHz": 7.53, "highest_NQR_line_MHz": 3.83}, "Ag": {"Vzz_1e21_V_per_m2": -19.0, "asymmetry": 0.07}, "Sb": {"Vzz_1e21_V_per_m2": -9.2, "asymmetry": 0.71, "Vzz_axis": "along a", "isotope": "121Sb", "quadrupole_coupling_size_MHz": 121, "highest_NQR_line_MHz": 33.5}}}, "ground_state": {"method": "r²SCAN+rVV10", "program": "dft", "energy_above_hull_meV_per_atom": 0, "magnetic_order": "none"}, "notes_on_the_results": {"notes": ["By Löwdin's projections, Sb's p orbital along the axis of Vzz holds 1.63 electrons, and the two across it 1.46 each on average. These counts move charge from anions to cations, so they compare only between sites with like neighbours, and to about 0.03 electron. In our tests an imbalance of under 0.2 electron followed the gradient poorly."]}, "run_times": {"this_property": ["r²SCAN+rVV10 single point with electric field gradients (8 atoms, 144 k-points): 29 s on 4 vCPUs (Intel Xeon).", "r²SCAN+rVV10 single point (8 atoms, 144 k-points): 26 s on 4 vCPUs (Intel Xeon).", "Together these used 3.7 vCPU-minutes."]}}